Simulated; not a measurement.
{"formula": "Fe7C3", "space_group": "Pnma", "property": "the elastic constants, and the bulk, shear and Young's moduli, in a hybrid", "method": {"name": "small strains in a hybrid, starting from the crystal as relaxed in PBE0", "program": "dft", "run_in": "PBE0", "as_run": ["There are no reliable elastic constants in PBE0. A cell loses over half of its gap, as it does where the electrons end in another state."], "in_general": "The crystal is strained slightly along each independent direction, in the hybrid that relaxed it and its own magnetic order. Each cell's atoms are relaxed on a coarse k-mesh, and r²SCAN's change of stress on a fine one corrects for that, except in a magnetic or correlated insulator, or where a strain nearly closes r²SCAN's gap. The moduli are Hill's means at 0 K. The DFT code relaxes the crystal and each strained cell's atoms, and gives the stresses. Our own scripts combine them and fit the constants."}, "caution": "Some of these results are doubtful; see the notes after them.", "values": {"bulk_modulus_in_GPa": null, "shear_modulus_in_GPa": null, "Young's_modulus_in_GPa": null}, "structure": {"cell": {"a": 4.753, "b": 6.669, "c": 12.544}, "sites": [["Fe", "4c", 0.087, 0.25, 0.123], ["Fe", "4c", 0.1809, 0.25, 0.9159], ["Fe", "4c", 0.1879, 0.25, 0.7056], ["Fe", "8d", 0.1172, 0.0687, 0.3146], ["Fe", "8d", 0.2754, 0.5599, 0.0345], ["C", "4c", 0.452, 0.25, 0.0518], ["C", "8d", -0.0189, 0.0327, 0.8299]], "relaxed_in": "PBE0", "starting_structure": "a calculated one from the Materials Project"}, "notes_on_the_results": {"notes": ["There are no reliable elastic constants in PBE0. A cell loses over half of its gap, as it does where the electrons end in another state.", "A linear fit to the stresses all the same gives, in GPa, C₁₁ = 179, C₁₂ = 92.0, C₁₃ = 120, C₂₂ = 362, C₂₃ = 95.0, C₃₃ = 283, C₄₄ = 78.6, C₅₅ = 96.2, C₆₆ = 39.7 (atoms relaxed under strains of about 1%, x along a and y in the plane of a and b). Hill's mean of those gives a bulk modulus of 154 GPa and a shear modulus of 71.2 GPa. These numbers may be far off, and don't count as results."]}, "run_times": {"this_calculation": ["PBE0 relaxation in a fixed cell for the elastic constants, 7 runs (40 atoms, 18 k-points, spin-polarised): from 44 min (6 steps) to 3.0 h (10 steps) on 32 vCPUs, summing to 11 h."]}}